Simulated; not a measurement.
{"material": "amorphous Ga₀.₇La₀.₃O₁.₅ on 4H-SiC", "family": "amorphous insulators on GaN and silicon carbide", "design": {"channel": "4H-SiC", "host": "Ga", "guest": "La", "share": 0.3, "nitrogen": 0}, "what": "one cell of amorphous Ga₀.₇La₀.₃O₁.₅", "formula": "Ga31La13O66", "method": "Quenched from the melt with the learned potential PET-MAD, which also gave the vibrations, and relaxed with its cell in r²SCAN (our DFT code). The gap with vibrations is from one snapshot, so its difference from the gap at rest is noisy. A gap is at Γ. It passes over one filled level for every 20 anions, and up to as many empty ones that are spread over fewer than ten atoms. The optical permittivity is from r²SCAN in VASP.", "check_against_measurements": {"summary": "Barriers for holes were compared with 18 photoemission values from three groups, mostly of simple oxides on GaN. A change of insulator within one group's values was 0.63 eV off, against 1.03 eV for predicting no change, but among the metal oxides alone it was hardly better than predicting no change. Barriers for electrons failed the same check (1.6 eV off, no better than no change), and oxynitrides, the interface's own dipole and the other properties are unchecked.", "properties": {"barrier for holes": {"bar": "missed, with an error in a change of 0.63 eV, where 0.5 was allowed and predicting no change gives 1.03", "least_change_taken_as_resolved": "0.65 eV"}}, "failed": {"barrier for electrons": "an error in a change of 1.63 eV, against a bar of 0.50 and 1.60 for predicting no change"}}, "known_limit": "Against 12 measured cases on GaN and SiC, ten of this method's conduction edges were within about 0.8 eV, as often high as low. MgO's was about 3 eV too low, and that of an oxide of Al and Ti 1.5 eV too high. So a change in the barrier for electrons between insulators was no better than predicting none.", "caveats": ["By our own rule, a cell is partly crystallised if its cations' strongest Bragg peak is over half a perfect crystal's. Glassy ones have 0.15 to 0.4 of it, and some lie between.", "The hybrid's gaps of these glasses can miss those of real films by about 2 eV either way. Silica's is 9.9 eV against a measured 8.9 (Afanas'ev and Stesmans, 2000), and MgO's barriers on GaN are 2.3 eV for holes and 0.1 for electrons, against a measured 1.2 and 2.8 (Supardan and colleagues, 2019)."], "quench_ps": 15.0, "partly_crystallised": false, "density_g_cm3": 5.316, "optical_permittivity_zz": 3.584, "gap_ev": {"r2scan": 3.18, "hse06": 4.261, "dielectric_dependent_pbe0": 5.274, "dielectric_dependent_pbe0_with_vibrations": 4.893}, "cations": {"Ga": {"anions_around": 4.355, "median_bond_angstrom": 1.865}, "La": {"anions_around": 7.077, "median_bond_angstrom": 2.517}}, "largest_force_left_ev_angstrom": 0.038, "structure_from_learned_potential": {"lattice_angstrom": [[11.594, 0.0, 0.0], [0.0, 11.594, 0.0], [0.0, 0.0, 11.594]], "sites_fractional": [["O", 0.4984, 0.8366, 0.675], ["Ga", 0.2622, 0.1768, 0.8747], ["O", 0.9925, 0.4402, 0.9548], ["O", 0.593, 0.3712, 0.4945], ["Ga", 0.5895, 0.7867, 0.5526], ["O", 0.6203, 0.0434, 0.0935], ["Ga", 0.0971, 0.8347, 0.9132], ["O", 0.1292, 0.5701, 0.1585], ["O", 0.2281, 0.4956, 0.8818], ["Ga", 0.3652, 0.9428, 0.9512], ["O", 0.1631, 0.0113, 0.6059], ["La", 0.6223, 0.275, 0.327], ["O", 0.7184, 0.4151, 0.7702], ["La", 0.3777, 0.2644, 0.6205], ["O", 0.1238, 0.1614, 0.9681], ["O", 0.6667, 0.2655, 0.9435], ["O", 0.992, 0.9085, 0.9949], ["Ga", 0.3678, 0.4523, 0.9363], ["Ga", 0.3696, 0.7492, 0.3829], ["O", 0.7751, 0.8533, 0.0597], ["O", 0.4127, 0.0564, 0.5712], ["Ga", 0.0485, 0.5669, 0.024], ["Ga", 0.6208, 0.9005, 0.0105], ["O", 0.9149, 0.5174, 0.4624], ["Ga", 0.7184, 0.1638, 0.0511], ["O", 0.9932, 0.164, 0.1901], ["O", 0.9762, 0.1246, 0.5975], ["O", 0.6481, 0.6586, 0.6255], ["Ga", 0.2914, 0.5884, 0.6044], ["Ga", 0.0163, 0.5857, 0.5665], ["O", 0.104, 0.6755, 0.9242], ["O", 0.9203, 0.8768, 0.596], ["La", 0.301, 0.8788, 0.6698], ["O", 0.563, 0.808, 0.1381], ["O", 0.5047, 0.0521, 0.3181], ["La", 0.519, 0.6153, 0.1405], ["O", 0.8556, 0.0895, 0.0121], ["La", 0.0805, 0.4024, 0.7736], ["O", 0.9412, 0.0295, 0.8066], ["Ga", 0.4797, 0.0785, 0.1625], ["O", 0.6962, 0.969, 0.8755], ["Ga", 0.8479, 0.9393, 0.914], ["Ga", 0.1077, 0.1136, 0.4928], ["O", 0.7714, 0.051, 0.2874], ["O", 0.3289, 0.0415, 0.8285], ["O", 0.0749, 0.8381, 0.7524], ["O", 0.0696, 0.8131, 0.2843], ["Ga", 0.171, 0.9368, 0.3072], ["Ga", 0.9728, 0.1431, 0.9161], ["O", 0.3521, 0.6625, 0.252], ["O", 0.5342, 0.4667, 0.291], ["O", 0.0309, 0.9949, 0.4033], ["O", 0.8472, 0.8161, 0.3463], ["Ga", 0.8741, 0.2236, 0.6828], ["La", 0.8177, 0.0522, 0.4787], ["O", 0.3284, 0.6696, 0.7412], ["O", 0.4026, 0.6265, 0.9669], ["O", 0.3642, 0.4563, 0.1068], ["O", 0.8386, 0.2614, 0.394], ["O", 0.9198, 0.2656, 0.8314], ["O", 0.1491, 0.518, 0.6171], ["O", 0.314, 0.9003, 0.3674], ["La", 0.5911, 0.0268, 0.7116], ["Ga", 0.8983, 0.2764, 0.2392], ["O", 0.4987, 0.2371, 0.1657], ["O", 0.5183, 0.2155, 0.7402], ["Ga", 0.3663, 0.2967, 0.1149], ["Ga", 0.0222, 0.9824, 0.677], ["Ga", 0.8051, 0.7106, 0.9935], ["O", 0.3945, 0.2718, 0.4133], ["O", 0.664, 0.9263, 0.5228], ["O", 0.4976, 0.8651, 0.9133], ["O", 0.9236, 0.61, 0.692], ["O", 0.2349, 0.1079, 0.3838], ["O", 0.1462, 0.9949, 0.1651], ["Ga", 0.5917, 0.3274, 0.8174], ["Ga", 0.264, 0.6581, 0.8888], ["Ga", 0.9801, 0.8371, 0.4359], ["La", 0.9766, 0.6212, 0.288], ["O", 0.4965, 0.4522, 0.8453], ["O", 0.2568, 0.8314, 0.9118], ["O", 0.3473, 0.2843, 0.9579], ["La", 0.7965, 0.4244, 0.9574], ["O", 0.1084, 0.2743, 0.454], ["O", 0.2347, 0.256, 0.1931], ["O", 0.3929, 0.4747, 0.5659], ["O", 0.5278, 0.7571, 0.4067], ["O", 0.7426, 0.1497, 0.6426], ["Ga", 0.2672, 0.5315, 0.2181], ["Ga", 0.1387, 0.1459, 0.1312], ["Ga", 0.9305, 0.7631, 0.7178], ["La", 0.6532, 0.8883, 0.2975], ["O", 0.8463, 0.7819, 0.8511], ["O", 0.7668, 0.2889, 0.1476], ["O", 0.9056, 0.6255, 0.0815], ["O", 0.3024, 0.7213, 0.5211], ["O", 0.6806, 0.6136, 0.9743], ["O", 0.3601, 0.0388, 0.0744], ["Ga", 0.9623, 0.3583, 0.4467], ["Ga", 0.2408, 0.2831, 0.3551], ["O", 0.924, 0.3577, 0.6113], ["O", 0.2753, 0.4452, 0.3481], ["Ga", 0.381, 0.0446, 0.4185], ["La", 0.9334, 0.9592, 0.1862], ["Ga", 0.443, 0.4354, 0.4183], ["La", 0.5382, 0.6716, 0.8076], ["O", 0.0537, 0.7051, 0.4758], ["La", 0.7359, 0.4823, 0.5851], ["O", 0.9775, 0.4062, 0.2818], ["O", 0.2167, 0.2568, 0.7465]]}, "structure_after_r2scan": {"lattice_angstrom": [[11.651, -0.03, 0.071], [-0.03, 11.55, -0.035], [0.071, -0.035, 11.66]], "sites_fractional": [["O", 0.499, 0.8379, 0.6794], ["Ga", 0.2632, 0.1777, 0.8742], ["O", 0.9896, 0.4453, 0.9509], ["O", 0.599, 0.3758, 0.487], ["Ga", 0.5885, 0.7875, 0.5558], ["O", 0.6189, 0.0446, 0.092], ["Ga", 0.098, 0.8381, 0.913], ["O", 0.1289, 0.5663, 0.1583], ["O", 0.2257, 0.4962, 0.883], ["Ga", 0.3668, 0.9436, 0.9508], ["O", 0.1652, 0.0119, 0.6056], ["La", 0.6222, 0.2707, 0.3257], ["O", 0.716, 0.4181, 0.7724], ["La", 0.378, 0.2604, 0.6183], ["O", 0.1253, 0.1591, 0.9677], ["O", 0.6641, 0.2672, 0.9439], ["O", 0.9933, 0.9142, 0.9939], ["Ga", 0.3641, 0.4535, 0.938], ["Ga", 0.3681, 0.7486, 0.3846], ["O", 0.7768, 0.8557, 0.0598], ["O", 0.414, 0.0539, 0.5686], ["Ga", 0.0485, 0.5683, 0.0249], ["Ga", 0.6218, 0.9, 0.0118], ["O", 0.9157, 0.5158, 0.4634], ["Ga", 0.717, 0.1652, 0.049], ["O", 0.9922, 0.1628, 0.1858], ["O", 0.9782, 0.1222, 0.5967], ["O", 0.6461, 0.6583, 0.6263], ["Ga", 0.2932, 0.5881, 0.6057], ["Ga", 0.0188, 0.5853, 0.564], ["O", 0.1049, 0.6793, 0.9288], ["O", 0.9235, 0.8738, 0.5963], ["La", 0.3015, 0.8807, 0.6718], ["O", 0.5664, 0.8079, 0.14], ["O", 0.5017, 0.05, 0.316], ["La", 0.5169, 0.6153, 0.1382], ["O", 0.8532, 0.091, 0.0087], ["La", 0.0807, 0.4035, 0.7727], ["O", 0.9426, 0.0288, 0.8055], ["Ga", 0.4784, 0.0784, 0.1616], ["O", 0.6965, 0.9643, 0.8745], ["Ga", 0.8482, 0.9399, 0.9137], ["Ga", 0.1091, 0.1127, 0.4916], ["O", 0.7668, 0.054, 0.2895], ["O", 0.3347, 0.0434, 0.8285], ["O", 0.0764, 0.8381, 0.7528], ["O", 0.0628, 0.8091, 0.2782], ["Ga", 0.1678, 0.9282, 0.3033], ["Ga", 0.9747, 0.1421, 0.9158], ["O", 0.3501, 0.6639, 0.2532], ["O", 0.5332, 0.4727, 0.2883], ["O", 0.035, 0.9911, 0.4025], ["O", 0.8434, 0.8231, 0.3508], ["Ga", 0.8774, 0.2207, 0.6835], ["La", 0.8197, 0.0483, 0.4797], ["O", 0.3287, 0.6691, 0.7421], ["O", 0.3989, 0.6279, 0.9675], ["O", 0.3618, 0.4559, 0.107], ["O", 0.8388, 0.2577, 0.3937], ["O", 0.9242, 0.2641, 0.8298], ["O", 0.1499, 0.519, 0.6165], ["O", 0.3087, 0.8984, 0.3667], ["La", 0.5925, 0.0282, 0.7134], ["Ga", 0.8963, 0.2732, 0.2388], ["O", 0.4969, 0.2374, 0.1661], ["O", 0.5198, 0.2191, 0.7368], ["Ga", 0.3654, 0.2959, 0.1147], ["Ga", 0.0242, 0.9814, 0.6758], ["Ga", 0.8061, 0.7113, 0.9958], ["O", 0.3981, 0.2756, 0.4124], ["O", 0.6638, 0.9275, 0.5262], ["O", 0.498, 0.8627, 0.9183], ["O", 0.9273, 0.6093, 0.6907], ["O", 0.2392, 0.1132, 0.3882], ["O", 0.1452, 0.9937, 0.1662], ["Ga", 0.5893, 0.3298, 0.8199], ["Ga", 0.2629, 0.6599, 0.8892], ["Ga", 0.9783, 0.8348, 0.4351], ["La", 0.9758, 0.6155, 0.286], ["O", 0.4946, 0.454, 0.8492], ["O", 0.2572, 0.835, 0.907], ["O", 0.3472, 0.2843, 0.9587], ["La", 0.7951, 0.4267, 0.9578], ["O", 0.1055, 0.274, 0.4499], ["O", 0.2346, 0.2542, 0.1941], ["O", 0.394, 0.4744, 0.5648], ["O", 0.5245, 0.7619, 0.4114], ["O", 0.7464, 0.1457, 0.6447], ["Ga", 0.2666, 0.5315, 0.2188], ["Ga", 0.1393, 0.1446, 0.1304], ["Ga", 0.9334, 0.7623, 0.7193], ["La", 0.6508, 0.8895, 0.2996], ["O", 0.8511, 0.78, 0.854], ["O", 0.7659, 0.2881, 0.1479], ["O", 0.9046, 0.6262, 0.084], ["O", 0.3019, 0.7217, 0.5232], ["O", 0.6815, 0.6143, 0.9763], ["O", 0.3595, 0.0386, 0.0748], ["Ga", 0.9607, 0.3557, 0.446], ["Ga", 0.2427, 0.2838, 0.3557], ["O", 0.9229, 0.3557, 0.6108], ["O", 0.2753, 0.4459, 0.348], ["Ga", 0.3788, 0.0414, 0.4175], ["La", 0.9319, 0.9593, 0.1851], ["Ga", 0.4462, 0.4377, 0.4172], ["La", 0.5373, 0.6716, 0.8094], ["O", 0.0534, 0.7027, 0.4694], ["La", 0.738, 0.4819, 0.5873], ["O", 0.9735, 0.4047, 0.2806], ["O", 0.219, 0.2584, 0.7476]]}, "run_times": ["r²SCAN and HSE06 on the channel's crystal in our DFT code (8 atoms): 8 s on 16 vCPUs (Intel Xeon).", "melt, quench and vibrations of the glass with PET-MAD, 6 runs (110 atoms): 2,266 to 2,457 s each on 4 vCPUs (AMD EPYC).", "r²SCAN relaxation of the glass in our DFT code, 6 runs (110 atoms): 172 to 294 s each on 16 vCPUs (AMD EPYC, Intel Xeon).", "levels of the glass in our DFT code, once with HSE06 and twice with dielectric-dependent PBE0, 6 runs (110 atoms): 344 to 837 s each on 16 vCPUs (AMD EPYC, Intel Xeon).", "melt and quench of the insulator on the channel with PET-MAD, 10 runs (280 atoms): 800 to 2,913 s each on 16 vCPUs (AMD EPYC).", "r²SCAN relaxation of the stack in our DFT code, 10 runs (376 atoms): 217 to 989 s each on 16 vCPUs (AMD EPYC, Intel Xeon)."]}